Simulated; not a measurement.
{"formula": "Pb0.938Ni0.062S", "space_group": "Fm-3m", "property": "random alloy", "of": {"alloy": "Pb1-xNixS", "x": 0.062}, "method": {"name": "r²SCAN+rVV10 on a special quasirandom cell of 64 atoms, at 0 K and without the entropy of mixing; the gap is HSE06's without spin–orbit coupling, from that cell's highest filled level to its lowest empty one", "program": "The DFT code, and icet 4.0 for the arrangement", "known_error": "In our tests on 44 magnetic insulators of 3d metals, HSE06 missed the measured gap, mostly an edge of absorption, by 0.7 eV on average, and was usually too wide."}, "notes": ["The gap is that of one small arrangement, whose outermost levels may lie on a few atoms, so it can differ in a larger cell.", "In our tests two codes' mixing energies differed by up to 1.3 meV per atom, which here would be 0.04 eV in the interaction parameter.", "The cell's spins were started in the antiferromagnetic order that was found for NiS. No other start was tried, so a lower state may exist, and a real alloy's spins may be disordered. The mixing energy is taken from each end member's own lowest state, which for PbS has no moments.", "Without a U, r²SCAN's gap in a compound with moments on an open d shell can be several times too narrow, or missing.", "HSE06 can hold up the moments of an open d shell, and open a false gap in a compound that is really a metal, or make a real gap far too wide.", "r²SCAN+rVV10 can choose the wrong magnetic order for an end member, or give one to a crystal that really has none.", "Spin–orbit coupling is left out, which may narrow the gap.", "The cell holds only 2 Ni atoms, so it is a rough stand-in for a random alloy.", "The distances are means over each shared site's 6 nearest atoms.", "The formation energy is relative to fcc Pb, ferromagnetic fcc Ni and orthorhombic S₈.", "Our list of phases has no other structure of this formula, so none was compared."], "caution": "Some of these results are doubtful; see the notes after them.", "structure": {"cell": {"a": 5.907}, "sites": [[{"Pb": 0.938, "Ni": 0.062}, "4a", 0, 0, 0], ["S", "4b", 0.5, 0.5, 0.5]], "relaxed_in": "r²SCAN+rVV10", "starting_structure": "one between the relaxed PbS and NiS, both begun in the structure of PbS, which is a measured one from the Crystallography Open Database"}, "values": {"band_gap_eV": 0.9, "mixing_energy_meV_per_atom": 35.4, "interaction_parameter_eV_per_shared_site": 1.208, "formation_energy_eV_per_atom": -0.623, "net_spin_moment_μB_per_atom": 0.0, "mean_sizes_of_spin_moments_in_atomic_spheres_μB": {"Ni": 1.43}, "density_g_per_cm3": 7.41, "volume_Å3_per_atom": 25.77, "volume_above_vegards_law_percent": 1.9, "mean_nearest_neighbour_distances_Å": {"Pb–S": 2.98, "Ni–S": 2.75}}, "ground_state": {"method": "r²SCAN+rVV10", "program": "dft", "energy_above_hull_meV_per_atom": 38}, "notes_on_the_results": {"notes": ["By a learned potential, NiS would distort in this structure and gain 1 meV per atom. Its energy and volume leave that out, while the alloy's cell was free to distort, so the mixing energy may be too low, and the departure from Vegard's law may be the distortion's.", "The structure is the supercell's average, in PbS's symmetry, and the atoms lie up to 0.61 Å from its sites. A learned potential took the relaxation's first steps, and DFT finished it."]}, "run_times": {"this_property": ["r²SCAN+rVV10 single point, 20 runs: from 2 s (2 atoms, 13×13×13 k-mesh, light settings) to 2.7 min (4 atoms, 1,372 k-points, spin-polarised, light settings) on 4 vCPUs, summing to 6.5 min.", "r²SCAN+rVV10 single point (8 atoms, 864 k-points, spin-polarised, light settings): 9 s on 16 vCPUs (Intel Xeon).", "r²SCAN+rVV10 single point (64 atoms, 72 k-points, spin-polarised): 13 min on 32 vCPUs (AMD EPYC).", "r²SCAN+rVV10 relaxation, 11 runs (2 atoms): from 7 s (7×7×7 k-mesh, 5 steps) to 63 s (15×15×15 k-mesh, spin-polarised, 4 steps) on 4 vCPUs, summing to 5.9 min.", "r²SCAN+rVV10 relaxation, 8 runs (spin-polarised): from 14 s (4 atoms, 864 k-points, 7 steps) to 35 min (64 atoms, 36 k-points, 3 steps) on 16 vCPUs, summing to 41 min.", "r²SCAN+rVV10 single point with band energies, 2 runs (2 atoms, 432 k-points): 2 s (bands at 97 k-points) and 2 s (bands at 12 k-points) on 4 vCPUs (Intel Xeon).", "r²SCAN+rVV10 single point with band energies, 3 runs (4 atoms, 4,000 k-points, spin-polarised): from 13 s (bands at 396 k-points) to 33 s (bands at 1,259 k-points) on 16 vCPUs, summing to 59 s.", "r²SCAN+rVV10 single point with band energies, 2 runs (64 atoms, 72 k-points, spin-polarised): 61 min (bands at 51 k-points) and 65 min (bands at 78 k-points) on 32 vCPUs.", "r²SCAN+rVV10+SOC single point with band energies, 2 runs (2 atoms, 6×6×6 k-mesh): 8 s (bands at 7 k-points) and 18 s (with a search for the band edges over many further k-points) on 4 vCPUs (Intel Xeon).", "The learned potential PET-OMat, first guess at the structure, which DFT may not use (2 atoms): 9 s on 4 vCPUs (AMD EPYC).", "r²SCAN+rVV10 relaxation, with its SCF unconverged (8 atoms, 400 k-points, spin-polarised, 2 steps): 86 s on 16 vCPUs (AMD EPYC).", "The learned potential PET-OMat, relaxations of the shaken end members, with the choice of their supercell (64 atoms): 63 s on 4 vCPUs (AMD EPYC).", "icet and the learned potential PET-OMat, search for a special quasirandom structure, and its relaxation to start DFT from (64 atoms): 41 s on 4 vCPUs (AMD EPYC).", "r²SCAN+rVV10 relaxation, unconverged (64 atoms, 36 k-points, spin-polarised, 6 steps): 2.0 h on 16 vCPUs (AMD EPYC).", "HSE06 single point with band energies, 2 runs (64 atoms, 4 k-points, bands at 3 k-points, spin-polarised): 3.6 to 4.9 h each on 32 vCPUs (AMD EPYC).", "PBEsol+U single point, 2 runs (64 atoms, 2 k-points, spin-polarised): 26 to 78 s each on 16 vCPUs (AMD EPYC).", "PBEsol+U search for the lowest filling of the orbitals (64 atoms, 2 k-points, spin-polarised, light settings): 20 s on 16 vCPUs (AMD EPYC).", "Together these used 391 vCPU-hours.", "Of these, the runs added for a random alloy's supercell (methods run: r²SCAN+rVV10, a learned potential, HSE06, PBEsol+U) used 391 vCPU-hours.", "A calculation may also rest on runs that weren't added for it.", "Its runs, timed or not, include those on its pure end members."]}}